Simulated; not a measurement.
{"formula": "NbB", "space_group": "Cmcm", "property": "sound speeds, the Debye temperature, and rough estimates of the thermal conductivity", "method": {"name": "Christoffel's equation for sound, starting from the crystal as relaxed in optB86b-vdW", "program": "VASP 6.6.1", "run_in": "optB86b-vdW", "by_quantity": ["Debye temperature, longitudinal speed of sound, transverse speed of sound: optB86b-vdW, from the elastic constants"], "in_general": "The elastic constants, from strained cells in the ground state's own method, give the speeds and the Debye temperature. Cahill's model gives the conductivity of a glass, and Slack's formula a rough one for the crystal, with no scattering calculated and the anharmonicity guessed from Poisson's ratio. In our test on 51 measured crystals, with r²SCAN's elastic constants, Slack's was typically off by a factor of 2.6, either way. The ground state's own program gives the stresses. Our own scripts fit the elastic constants to them, and apply the published formulas."}, "structure": {"cell": {"a": 3.297, "b": 8.731, "c": 3.165}, "sites": [["Nb", "4c", 0, 0.1457, 0.25], ["B", "4c", 0, 0.4412, 0.25]], "relaxed_in": "optB86b-vdW", "starting_structure": "a measured one from the Crystallography Open Database"}, "values": {"longitudinal_sound_speed_of_a_polycrystal_in_km/s": 8.45, "shear_sound_speed_of_a_polycrystal_in_km/s": 5.18, "Debye_mean_of_the_sound_speeds_in_km/s": 5.7, "highest_sound_speed_in_any_direction_in_km/s": 8.83, "lowest_sound_speed_in_any_direction_in_km/s": 4.73, "acoustic_impedance_of_a_polycrystal_in_MRayl": 63.9, "Debye_temperature_from_the_elastic_constants_in_K": 755, "least_lattice_thermal_conductivity_at_300_K_by_Cahill's_model_in_W/(m_K)": 1.49, "lattice_thermal_conductivity_at_300_K_by_Slack's_formula_in_W/(m_K)": null}, "notes_on_the_results": {"notes": ["Sound, from the elastic constants by VASP's optB86b-vdW: in a polycrystal 8.45 km/s lengthwise and 5.18 in shear, from a bulk modulus of 270 GPa, a shear modulus of 203 GPa and a density of 7.56 g/cm³. Its acoustic impedance is 63.9 MRayl.", "The three waves' speeds in km/s are 8.01, 5.72 and 5.29 along a; 8.41, 5.29 and 5.01 along b; 8.40, 5.72 and 5.01 along c. Over all directions they range from 4.73 to 8.83.", "Debye temperature: 755 K, from a mean speed of 5.70 km/s, which is over the single crystal's directions and weights the slowest waves most.", "Cahill's model gives 1.49 W/(m K) at 300 K for the conductivity that its lattice would have as a glass, which is roughly the least that it could have.", "In optB86b-vdW it is a metal, whose electrons carry and scatter heat, so Slack's estimate is left out."]}, "run_times": {"this_calculation": ["The learned potential PET-OMat, finite-difference Hessian to precondition DFT's relaxation, 6 runs (4 atoms): 7 to 8 s each on 4 vCPUs (AMD EPYC), summing to 44 s.", "VASP, optB86b-vdW relaxation in a fixed cell for the elastic constants, 6 runs (4 atoms, 11,132 k-points): from 15 min (2 steps) to 35 min (3 steps) on 16 vCPUs, summing to 2.5 h.", "Together these used 40 vCPU-hours."]}}